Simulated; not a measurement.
{"formula": "Co3Rh2Ga8", "space_group": "Cmmm", "property": "magnetic ground state among collinear orders", "method": {"name": "r²SCAN", "program": "dft", "known_error": "On metals of V to Ni other than oxides and halides in our tests, it told rightly whether a magnet has a net moment or is an antiferromagnet in 82 of 96, made strong magnets' net moments 14% too large on average, and gave moments to 13 of 22 that have no magnetic order. Its competing phases and elements may have used any of our builds. Put on one zero, their energies agreed within 0.13 meV per atom in nine of ten, but about one magnetic run in fifty ended in another state."}, "notes": ["r²SCAN puts the magnetic metals Cr, Fe and Co too low in energy beside many of their compounds, so one that has been made can seem unstable, most of all where that element is among its competing phases."], "structure": {"cell": {"a": 8.005, "b": 11.67, "c": 4.033}, "sites": [["Co", "2a", 0, 0, 0], ["Co", "4h", 0.2392, 0, 0.5], ["Rh", "4i", 0, 0.2447, 0], ["Ga", "4j", 0, 0.1244, 0.5], ["Ga", "4j", 0, 0.3869, 0.5], ["Ga", "8p", 0.2366, 0.3832, 0]], "relaxed_in": "r²SCAN", "starting_structure": "a calculated one from the Alexandria database"}, "values": {"magnetic_order": "none", "kind_of_order_is_decided_in_this_method": true, "net_moment_μB_per_formula_unit": 0.0}, "ground_state": {"method": "r²SCAN", "program": "dft", "energy_above_hull_meV_per_atom": 65}, "notes_on_the_results": {"notes": ["No lower state came from starting with parallel or opposed spins. The first, coarse run had moments, which died in the relaxation."]}}